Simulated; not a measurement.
{"formula": "Sm2SiO4Se", "space_group": "Pbcm", "property": "refractive index and optical absorption", "method": {"name": "r²SCAN by independent particles, moved to HSE06's gap, without excitons, local fields, phonons or spin–orbit coupling", "program": "our DFT code"}, "notes": ["The 4f electrons of Sm are held in the core, so every transition from or to them is missing, and the real crystal can absorb light below these onsets.", "The onsets share the error of HSE06's gap. In our tests on six semiconductors with 4f electrons in the core, HSE06's gap was narrower than the measured one, mostly an edge of absorption, by 0.35 eV on average and by up to 0.6.", "The remaining notes are on the crystal's structure and ground state.", "Sm is calculated as trivalent, with its 4f electrons held in the core, so their moment and levels are left out. Its PAW file is pslibrary's, regenerated with an added f projector that was set by agreement with VASP.", "Sm's empty 4f level may really lie below the conduction band, and narrow the gap.", "The gap in r²SCAN is usually too narrow, unless a real 4f level lies inside it."], "structure": {"cell": {"a": 6.123, "b": 7.093, "c": 10.937}, "sites": [["Sm", "4c", 0.1079, 0.25, 0], ["Sm", "4d", 0.3705, 0.5332, 0.25], ["Si", "4c", 0.612, 0.25, 0], ["O", "8e", 0.2285, 0.573, 0.0323], ["O", "8e", 0.449, 0.2362, 0.6185], ["Se", "4d", 0.0773, 0.8842, 0.25]], "relaxed_in": "r²SCAN", "starting_structure": "a calculated one from the Materials Project"}, "values": {"refractive_index_at_long_wavelengths": 2.18, "electronic_permittivity": 4.73, "refractive_index_at_589_nm": 2.26, "refractive_index_at_589_nm_by_polarisation": {"along a": 2.27, "along b": 2.25, "along c": 2.24}, "birefringence_at_long_wavelengths": 0.034, "birefringence_at_589_nm": 0.032, "abbe_number": 20, "onset_of_direct_absorption_at_1_per_μm_eV": 3.76, "onset_above_band_gap_eV": 0.1, "onset_of_direct_absorption_at_10_per_μm_eV": 3.91, "direct_absorption_at_589_nm_per_μm": 0, "efficiency_of_an_ideal_solar_cell_0.5_μm_thick_by_direct_absorption_percent": 0.4}, "ground_state": {"method": "r²SCAN", "program": "our DFT code", "energy_above_hull_meV_per_atom": 0, "magnetic_order_without_4f_moments": "none"}, "notes_on_the_results": {"notes": ["Every transition is moved up by 0.54 eV, which makes the least direct gap 3.69 eV, as in HSE06. The band gap in HSE06 is 3.66 eV, and without phonons nothing is absorbed between the two.", "The transition across r²SCAN's least direct gap, at Γ, is forbidden or nearly so: its Kane energy 2|p|²/m is under 0.01 eV. The first transition at that point whose mean Kane energy is 1 eV or more lies 0.07 eV higher.", "Some polarisation reaches 1 per μm at 3.74 eV, and at 3.98 eV all of them do, a spread of 0.24 eV. By axis, it is first reached at 3.92 eV along a, 3.74 eV along b and 3.98 eV along c.", "Up to 11 eV, the mean ε₂, smoothed by 0.1 eV, has peaks of 2.0 at 4.1 eV, 8.5 at 6.1 eV and 4.7 at 10.0 eV."], "on_the_method": {"known_error": "We have no test with 4f electrons held in the core, and in our tests on 54 other crystals with direct gaps over 1.2 eV, it missed the refractive index measured below the gap by 3% on average."}}, "run_times": {"this_property": ["Our DFT code, HSE06 single point with band energies (32 atoms, 18 k-points, bands at 6 k-points): 6.2 min on 16 vCPUs (AMD EPYC).", "Our DFT code, r²SCAN single point with independent-particle optics, 2 runs (32 atoms, 36 k-points): 46 s (1 k-point for the optics, 92 empty bands) and 17 min (140 empty bands, k·p interpolation between the k-points) on 4 vCPUs (AMD EPYC).", "Together these used 2.8 vCPU-hours."]}}